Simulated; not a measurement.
{"formula": "TbNi4P2", "space_group": "P4_2/mnm", "property": "electric field gradients and quadrupole couplings", "method": {"name": "r²SCAN", "program": "our DFT code", "known_error": "In our tests on 74 crystals, 83 quadrupole couplings of various elements lay typically 10% from the measured ones, and within 25% four times in five, though small ones can be far off."}, "notes": ["The gradients are for atoms at rest. Vzz is the tensor's principal value of largest size. A coupling is the size of eQVzz/h, for the isotope's tabulated quadrupole moment Q (Stone, IAEA, INDC(NDS)-0833, 2021).", "The gradient at Ni is less sure than the known error says. In our repeats of gradients over 0.3 × 10²¹ V/m² that passed our other checks, our DFT code's and VASP's sizes differed by over a quarter at 17 of 48 sites of Ni and 12 of 44 of Ir, against 4% of all others.", "In our tests on five metals of lanthanides with 4f in the core, each relaxed in both codes, our DFT code's and VASP's gradients at atoms other than the lanthanide and Pt differed by up to a quarter, and small ones and their asymmetries by more.", "Any hyperfine field from the 4f moments of Tb is left out.", "The remaining notes are on the crystal's structure and ground state.", "Tb is calculated as trivalent, with its 4f electrons held in the core, so their moment and levels are left out. Its PAW file is pslibrary's, regenerated with an added f projector that was set by agreement with VASP."], "caution": "Some of these results are doubtful; see the notes after them.", "structure": {"cell": {"a": 7.072, "c": 3.571}, "sites": [["Tb", "2a", 0, 0, 0], ["Ni", "8i", 0.163, 0.5843, 0], ["P", "4f", 0.2792, 0.2792, 0]], "relaxed_in": "r²SCAN", "starting_structure": "a calculated one from the Materials Project"}, "values": {"sites": {"Tb": {"Vzz_1e21_V_per_m2": null}, "Ni": {"Vzz_1e21_V_per_m2": -1.63, "asymmetry": 0.2, "Vzz_axis": "at right angles to c", "isotope": "61Ni", "quadrupole_coupling_size_MHz": 6.39, "highest_NQR_line_MHz": 3.22}, "P": {"Vzz_1e21_V_per_m2": 2.67, "asymmetry": 0.77}}}, "ground_state": {"method": "r²SCAN", "program": "our DFT code", "energy_above_hull_meV_per_atom": 12, "magnetic_order_without_4f_moments": "none"}, "notes_on_the_results": {"notes": ["In 10²¹ V/m², Vzz comes out as −7.15 (asymmetry 0.05) at Tb. That isn't given as a value, since the 4f electrons are frozen as a round shell, which leaves out their own gradient.", "By Löwdin's projections, Ni's d orbitals hold 8.88 electrons, and dxy + dx²−y² − (dxz + dyz)/2 − dz² is −0.10, with z along the axis of Vzz. These counts move charge from anions to cations, so they compare only between sites with like neighbours, and to about 0.03 electron. A positive imbalance makes Vzz more positive, but uneven p orbitals, which aren't counted, often outweigh it.", "At P, a coarser mesh of k-points may change the gradient by up to a quarter, or by 0.04 × 10²¹ V/m² where it is small."]}, "run_times": {"this_property": ["Our DFT code, r²SCAN single point with electric field gradients (14 atoms, 1,078 k-points): 17 s on 16 vCPUs (AMD EPYC).", "Our DFT code, r²SCAN single point with electric field gradients (14 atoms, 504 k-points): 28 s on 4 vCPUs (AMD EPYC).", "Our DFT code, r²SCAN single point (14 atoms, 504 k-points): 46 s on 4 vCPUs (AMD EPYC).", "Together these used 9.5 vCPU-minutes."]}}